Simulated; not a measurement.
{"formula": "CoNi3", "space_group": "Pmm2", "property": "plasma frequency and Fermi velocity", "method": {"name": "r²SCAN", "program": "The DFT code and BoltzTraP2 26.3.1", "known_error": "In our tests on 28 metals, its plasma frequencies missed the measured ones by 13% in the median and were mostly too high, most of all in the magnets Fe and FeSn, at 1.7 and 2.6 times the measured."}, "notes": ["BoltzTraP2 interpolated the bands from 720 irreducible k-points. The sums over the Fermi surface are at 300 K, without spin–orbit coupling. The plasma frequency is Drude's, unscreened. All electrons are taken to have one mean free path λ, which isn't calculated. Correlations that make electrons heavier are left out.", "These are the figures of the magnetic order that is given, and can change much with that order.", "The remaining notes are on the crystal's structure and ground state.", "r²SCAN puts the magnetic metals Cr, Fe and Co too low in energy beside many of their compounds, so one that has been made can seem unstable, most of all where that element is among its competing phases.", "r²SCAN can give a metal moments that are too large, or that the real one lacks, and can choose the wrong order."], "values": {"plasma_frequency_eV": 6.63, "rms_fermi_velocity_1e5_m_per_s": 3.62, "resistivity_times_mean_free_path_1e-16_ohm_m2": 5.97, "lowest_plasma_frequency_eV": 6.29, "highest_plasma_frequency_eV": 7.16, "resistivity_times_mean_free_path_along_best_axis_1e-16_ohm_m2": 4.83, "resistivity_times_mean_free_path_along_worst_axis_1e-16_ohm_m2": 7.01, "spin_polarisation_of_current_percent": 57}, "structure": {"cell": {"a": 2.452, "b": 4.018, "c": 4.29}, "sites": [["Co", "1a", 0, 0, 0], ["Ni", "1b", 0, 0.5, 0.3256], ["Ni", "1c", 0.5, 0, 0.4986], ["Ni", "1d", 0.5, 0.5, 0.8252]], "relaxed_in": "r²SCAN", "starting_structure": "a calculated one from the Alexandria database"}, "ground_state": {"method": "r²SCAN", "program": "dft", "energy_above_hull_meV_per_atom": 36, "magnetic_order": "ferromagnetic"}, "notes_on_the_results": {"notes": ["The plasma frequency is 7.16 eV along a, 6.39 along b and 6.29 along c, with a root mean square of 6.63.", "The resistivity times λ is 4.83 × 10⁻¹⁶ Ω m² along a, 6.54 along b and 7.01 along c, with a harmonic mean of 5.97.", "The mean plasma frequency is 5.87 eV for the majority spin and 3.07 eV for the minority spin, which add in squares. In these sums the two spins have 0.14 and 1.22 states per eV and atom, with root-mean-square velocities of 10.1 and 1.77 × 10⁵ m/s. With one relaxation time, the current's spin polarisation is 57%, in favour of the majority spin.", "The remaining notes are on the crystal's structure and ground state.", "Another structure of this formula, one built by analogy with a form of CoPt₃, in space group R-3m, lies 21 meV per atom below the crystal."]}, "run_times": {"this_property": ["r²SCAN single point with band energies, 3 runs (4 atoms, 5,016 k-points, spin-polarised): from 27 s (bands at 320 k-points) to 56 s (bands at 720 k-points) on 16 vCPUs (Intel Xeon), summing to 1.9 min.", "BoltzTraP2, band interpolation and Boltzmann transport, 2 runs (4 atoms): 26 s (14 bands, 287 irreducible k-points) and 44 s (13 bands, 720 irreducible k-points) on 4 vCPUs (Intel Xeon).", "Together these used 36 vCPU-minutes."]}}